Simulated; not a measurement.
{"formula": "La4NiO8", "space_group": "Cmmm", "property": "electronic permittivity and Born charges", "method": {"name": "HSE06 perturbation theory, with the ions held, on the structure from r²SCAN+U (U = 2.4 eV on Ni)", "program": "dft", "known_error": "In our tests of HSE06 on 19 crystals without moments, the electronic permittivity was typically 2% from the measured one, and at worst 35% too low."}, "notes": ["The indices and the reflectance, at normal incidence, hold well below the gap and above the vibrations, and the polarisability is by Clausius and Mossotti's relation. A single permittivity is a mean over directions, and the single index and the reflectance follow from the mean electronic permittivity. The principal indices are listed lowest first, and the birefringence is their spread.", "Tensors have x along a and y in the plane of a and b, and a Born tensor is that of the atom at its site's listed position, with a row for each direction of the field. An element's sites are numbered in the structure's order.", "The remaining notes are on the crystal's structure and ground state.", "In a compound of low-spin Fe, Co or Ni without moments, the gap in r²SCAN+U can be too wide as well as too narrow."], "caution": "Some of these results are doubtful; see the notes after them.", "structure": {"cell": {"a": 5.307, "b": 12.716, "c": 5.315}, "sites": [["La", "4i", 0, 0.3674, 0], ["La", "4j", 0, 0.1336, 0.5], ["Ni", "2a", 0, 0, 0], ["O", "4i", 0, 0.157, 0], ["O", "4j", 0, 0.3123, 0.5], ["O", "8o", 0.2484, 0, 0.2373]], "relaxed_in": "r²SCAN+U (U = 2.4 eV on Ni)", "starting_structure": "a calculated one from the Alexandria database"}, "values": {"electronic_permittivity": 5.05, "refractive_index": 2.25, "principal_refractive_indices": [2.175, 2.229, 2.334], "birefringence": 0.16, "reflectance_below_the_gap": 0.147, "electronic_polarisability_Å3_per_formula_unit": 24.6, "electronic_permittivity_tensor": [[4.97, 0, 0], [0, 5.45, 0], [0, 0, 4.73]], "born_charges_e": [{"site": "La1", "mean": 4.19, "tensor": [[4.76, 0, 0], [0, 4.39, 0], [0, 0, 3.41]]}, {"site": "La2", "mean": 3.96, "tensor": [[3.17, 0, 0], [0, 4.53, 0], [0, 0, 4.18]]}, {"site": "Ni", "mean": 2.09, "tensor": [[2.16, 0, 0], [0, 2.42, 0], [0, 0, 1.68]]}, {"site": "O1", "mean": -2.38, "tensor": [[-1.9, 0, 0], [0, -3.39, 0], [0, 0, -1.86]]}, {"site": "O2", "mean": -2.69, "tensor": [[-2.53, 0, 0], [0, -3.01, 0], [0, 0, -2.53]]}, {"site": "O3", "mean": -2.06, "tensor": [[-2.29, 0, 0.05], [0, -1.87, 0], [0.15, 0, -2.02]]}]}, "ground_state": {"method": "r²SCAN+U", "program": "dft", "energy_above_hull_meV_per_atom": 81, "magnetic_order": "none"}, "notes_on_the_results": {"notes": ["Where the gap without exact exchange is narrow or closed, as it is here, HSE06's electronic permittivity can be far off.", "The structure's stability wasn't tested in HSE06. In r²SCAN+U a vibration at Γ is imaginary, at 130i cm⁻¹."]}, "run_times": {"this_property": ["HSE06 single point (13 atoms, 48 k-points): 19 s on 16 vCPUs (AMD EPYC).", "HSE06 DFPT permittivity and Born charges with their ground state (13 atoms, 48 k-points): 20 min on 16 vCPUs (AMD EPYC).", "Together these used 5.4 vCPU-hours."]}}